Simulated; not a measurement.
{"formula": "CaAgSbTe3", "space_group": "P2_1/m", "property": "point defect", "of": {"defect": "Sr on Ag's site"}, "method": {"name": "HSE06 supercell at one k-point, with the atoms held where r²SCAN+rVV10 left them after a search in PBEsol, and corrected for its size", "program": "VASP 6.6.1, with our DFT code for the band gap and the permittivities, and pydefect 0.10.1 for the correction"}, "notes": ["Charges from +1 to −1 were calculated, in a supercell of 48 atoms whose images lie 11.6 Å apart. There, at one mean-value k-point, away from Γ, VASP relaxed eleven defect structures with PBEsol, and then, with r²SCAN+rVV10, the best at each charge that the defect held. A relaxation stops, often at its first step in the second functional, once it is predicted to gain under 4 meV more in the first or 8 meV in the second, and that gain is counted. One that runs out of steps may have up to 50 meV left. The size correction (after Kumagai and Oba) uses a static permittivity of 28 to 100 by axis.", "This Sr has its usual valence at a charge of +1, so at −1 the last electrons may be trapped on the host's atoms beside it. Only the nearest neighbours are listed, so longer bonds may be left out.", "The remaining notes are on the crystal's structure and ground state.", "r²SCAN+rVV10 puts Cu's and Ag's filled d levels too high, so such a compound's gap is typically 0.6 to 1.1 eV too narrow, and can close.", "With spin–orbit coupling a gap in r²SCAN+rVV10 is usually too narrow, so it needn't be nearer the real one than the gap without."], "values": {"host_band_gap_eV": 1.22, "stable_charges": [1, -1], "transition_levels": [{"charges": "+1/-1", "above_valence_band_eV": 0.95, "below_conduction_band_eV": 0.27}]}, "structure": {"cell": {"a": 8.771, "b": 4.334, "c": 9.632, "beta": 102}, "sites": [["Ag", "2e", 0.0758, 0.25, 0.0797], ["Ca", "2e", 0.1802, 0.25, 0.7575], ["Sb", "2e", 0.6698, 0.25, 0.6532], ["Te", "2e", 0.0972, 0.25, 0.3831], ["Te", "2e", 0.5792, 0.25, 0.3379], ["Te", "2e", 0.7372, 0.25, 0.9901]], "relaxed_in": "r²SCAN+rVV10", "starting_structure": "a calculated one from the Alexandria database"}, "ground_state": {"method": "r²SCAN+rVV10", "program": "our DFT code", "energy_above_hull_meV_per_atom": 73, "magnetic_order": "none"}, "notes_on_the_results": {"notes": ["VASP then ran HSE06 on four of the defect's structures and on the perfect cell, with the atoms held. Those are the states that were stable in r²SCAN or might become so, and the hybrid hasn't tested any other charge. The valence-band top is the perfect cell's highest level, moved by r²SCAN's step from its k-point to the true top, and the gap of 1.2 eV is HSE06's by our DFT code. These values leave out spin–orbit coupling, which narrows the ground state's gap by 0.22 eV.", "As the Fermi level rises through the gap, the defect's charge goes from +1 to −1. (+1/−1) lies 0.95 eV above the valence-band top and 0.27 eV below the conduction-band bottom. It takes more than one electron at once (negative U), and there the charge 0 lies 0.23 eV higher.", "Counting from the valence-band top, the study from r²SCAN+rVV10's energies, in the same gap, has (+1/−1) at 0.98 eV.", "At a charge of +1, it has 5 Te at 3.04 to 3.60 Å, 2 Sb at 3.33 Å and 2 Ag at 3.38 Å, where Ag had 2 Ag at 2.82 Å, 4 Te at 2.88 to 2.92 Å and 3 Ca at 3.41 to 3.70 Å (of which 3 Ca are now 3.82 to 4.17 Å away), and lies 1.0 Å off the site. At a charge of −1, it has 5 Te at 3.04 to 3.51 Å, 2 Sb at 3.36 to 3.40 Å and 2 Ag at 3.41 to 3.63 Å, where Ag had 2 Ag at 2.82 Å, 4 Te at 2.88 to 2.92 Å and 3 Ca at 3.41 to 3.70 Å (of which 3 Ca are now 3.98 to 4.19 Å away), and lies 1.2 Å off the site, and one Sb atom has moved 0.9 Å off its site."], "on_the_method": {"known_error": "Twenty donors' levels were 0.13 eV from measured ones on average, but the eight deeper than 0.1 eV were 0.3 off and the worst 1.2."}}, "run_times": {"this_property": ["Our DFT code, r²SCAN single point, 2 runs (12 atoms): 12 s (30 k-points) and 23 s (120 k-points) on 4 vCPUs (AMD EPYC).", "Our DFT code, r²SCAN single point with band energies (12 atoms, 72 k-points, bands at 92 k-points): 21 s on 16 vCPUs (AMD EPYC).", "Our DFT code, r²SCAN single point with band energies, 3 runs (12 atoms): from 26 s (72 k-points, bands at 21 k-points) to 33 s (70 k-points, bands at 4 k-points) on 4 vCPUs, summing to 88 s.", "Our DFT code, HSE06 single point with band energies (12 atoms, 48 k-points, bands at 4 k-points): 3.1 min on 16 vCPUs (AMD EPYC).", "Our DFT code, HSE06 single point (12 atoms, 48 k-points): 1.9 min on 16 vCPUs (AMD EPYC).", "Our DFT code, r²SCAN DFPT Γ-point phonons, permittivity and Born charges with their ground state (12 atoms, 72 k-points, 216-point k-mesh for the density and further k-points of its own for the field's response): 8.4 min on 16 vCPUs (Intel Xeon).", "pydefect, finite-size charge corrections, 17 runs: 2 to 4 s each on 4 vCPUs, summing to 39 s.", "Its runs, timed or not, include those on the perfect crystal, and the semilocal search for the defect's structures."]}}